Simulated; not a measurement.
{"formula": "MnCr2F8", "space_group": "I-42m", "property": "relaxed structure and formation energy", "method": {"name": "r²SCAN+U (U = 1.7 eV on Mn and 1 eV on Cr)", "program": "dft", "known_error": "On oxides and halides with a U in our tests, it missed measured formation enthalpies by 0.03 eV per atom and volumes by 1% on average. Its competing phases and elements may have used any of our builds. Put on one zero, their energies agreed within 0.13 meV per atom in nine of ten, but about one magnetic run in fifty ended in another state."}, "notes": ["A learned potential took the relaxation's first steps, and DFT finished it. No distortion of lower symmetry was looked for, except any that an order of spins or orbitals brings, so the crystal may be unstable against one.", "The hull is built from a list of measured and predicted phases of these elements, in the same method. Most of those were relaxed by a learned potential and then loosely by DFT, which in a few left the potential's cell as it was.", "The energies of the metals with a U, and of O₂, F₂ and Cl₂, each have a shift that is fitted to measured formation enthalpies.", "In our tests on fluorides of Cr and Co, the method favoured the metal's higher valence by about 0.2 eV per metal atom, which bears on the energy above the hull.", "A label such as F1 counts that element's sites, in the structure's order.", "The formation energy is relative to Mn's fitted energy, Cr's fitted energy and F₂'s fitted energy.", "Our list of phases has no other structure of this formula, so none was compared.", "In our tests on five chlorides and bromides, the gap in r²SCAN with a U was up to 1.5 eV too narrow. We have tested no fluoride, whose gap may be several eV too narrow.", "r²SCAN+U can choose the wrong magnetic order, or give one to a crystal that really has none."], "caution": "Some of these results are doubtful; see the notes after them.", "structure": {"cell": {"a": 4.639, "c": 11.409}, "sites": [["Mn", "2a", 0, 0, 0], ["Cr", "4e", 0, 0, 0.3147], ["F", "8i", 0.2049, 0.2049, 0.1889], ["F", "8i", 0.2131, 0.2131, 0.4237]], "relaxed_in": "r²SCAN+U (U = 1.7 eV on Mn and 1 eV on Cr)", "before_relaxation": {"source": "a calculated one from the Open Quantum Materials Database", "space_group": "I-42m", "cell": {"a": 4.611, "c": 10.963}, "sites": [["Mn", "2a", 0, 0, 0], ["Cr", "4e", 0, 0, 0.3164], ["F", "8i", 0.2039, 0.2039, 0.1848], ["F", "8i", 0.2168, 0.2168, 0.4284]]}}, "values": {"formation_energy_eV_per_atom": -2.977, "energy_above_hull_meV_per_atom": 42, "band_gap_eV": 2.99, "gap_is_direct": false, "least_direct_gap_eV": 3.09, "density_g_per_cm3": 4.21, "volume_Å3_per_atom": 11.16, "magnetic_order": "ferromagnetic", "kind_of_order_is_decided_in_this_method": false, "net_moment_μB_per_formula_unit": 11.0, "dimensions_of_bonding": 3, "is_polar": false, "nearest_neighbours_Å": {"Cr–F": 1.87, "Mn–F": 2.07}, "neighbours": {"Mn": "8 F (4 at 2.07 and 4 at 2.54 Å) [distorted MnF₈ triangular dodecahedron]", "Cr": "6 F (2 at 1.87, 2 at 1.94 and 2 at 1.97 Å) [CrF₆ octahedron, angles 86 to 97°]", "F1": "2 Cr at 1.94 and 1.97 Å (134° apart) and 1 Mn at 2.54 Å", "F2": "1 Cr at 1.87 Å and 1 Mn at 2.07 Å (Cr–F–Mn 163°)"}, "shortest_distances_of_other_pairs_Å": {"Mn–Cr": 3.59, "Cr–Cr": 3.6}, "lowest_mixture_of_other_formulas": [{"formula": "CrF3", "space_group": "R-3c", "share_of_atoms": 0.727, "formation_energy_eV_per_atom": -3.044, "structure_is_from": "the Materials Project"}, {"formula": "MnF2", "space_group": "P4_2/mnm", "share_of_atoms": 0.273, "formation_energy_eV_per_atom": -2.953, "structure_is_from": "the Materials Project"}], "energy_above_that_mixture_meV_per_atom": 42}, "notes_on_the_results": {"notes": ["Through its 8 F, Mn shares edges with 2 Cr, and corners with 8 Cr. Through its 6 F, Cr shares an edge with 1 Mn, and corners with 4 Mn and 4 Cr (Cr–F–Cr 134°).", "The magnetic order is undecided, since the lowest states are too close to rank with confidence.", "The gap depends on the order: in r²SCAN+U and on the same k-points, another state, with opposed spins and no net moment, has a gap that is 0.22 eV wider.", "Occupations of the d shells' natural orbitals, out of 1 for each spin, with U = 1 eV on Cr and 1.7 eV on Mn: Mn, majority 1.00, 0.99 × 3, 0.98 and minority 0.06, 0.04 × 2, 0.03, 0.02; Cr, majority 0.97 × 3, 0.25, 0.23 and minority 0.19, 0.18, 0.09 × 2, 0.08.", "The band gap is indirect, from a point near k = (0.54, 0, 0) to a point near k = (0.19, 0.19, 0). Both edges of the gap belong to the majority spin. The least direct gap within one spin lies at a point near k = (0.24, 0.24, 0). Here k is in the reciprocal axes of the conventional cell."]}, "run_times": {"relaxation_and_ground_state": ["The learned potential PET-OMat, first guess at the structure, which DFT may not use (11 atoms): 8 s on 4 vCPUs (Intel Xeon).", "r²SCAN+U single point, 16 runs (spin-polarised): from 9 s (11 atoms, 75 k-points) to 27 s (11 atoms, 8×8×8 k-mesh) on 4 vCPUs (AMD EPYC), summing to 4.2 min.", "r²SCAN+U single point, 5 runs (spin-polarised): from 8 s (22 atoms, 36 k-points, light settings) to 62 s (44 atoms, 128 k-points) on 16 vCPUs (AMD EPYC), summing to 2.4 min.", "r²SCAN+U relaxation, 2 runs (11 atoms, 75 k-points, spin-polarised): 16 s (5 steps) and 18 s (7 steps) on 4 vCPUs (AMD EPYC).", "r²SCAN+U single point with band energies (11 atoms, 8×8×8 k-mesh, bands at 60 k-points, spin-polarised): 16 s on 16 vCPUs (AMD EPYC).", "r²SCAN+U single point with band energies, 2 runs (11 atoms, 8×8×8 k-mesh, spin-polarised): 31 s (bands at 12 k-points) and 35 s (bands at 18 k-points) on 4 vCPUs (AMD EPYC).", "Together these used 67 vCPU-minutes."]}}